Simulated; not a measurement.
{"formula": "K2NaIrO4", "space_group": "I-4", "property": "refractive index and optical absorption", "method": {"name": "r²SCAN by independent particles, moved to HSE06's gap, without excitons, local fields, phonons or spin–orbit coupling", "program": "dft", "known_error": "We have no test on magnets, and in our tests on 54 other crystals with direct gaps over 1.2 eV, it missed the refractive index measured below the gap by 3% on average."}, "notes": ["Spin–orbit coupling, which is left out, may change the gap and this spectrum.", "The onsets share the error of HSE06's gap. In our one test on a magnet of a 4d or 5d metal HSE06's gap was about 2 eV wider than the measured one, and in 44 magnetic insulators of 3d metals it missed by 0.7 eV on average.", "Coordinates of k are in the reciprocal axes of the conventional cell.", "The remaining notes are on the crystal's structure and ground state.", "The ground state's two gaps alone don't show whether spin–orbit coupling has inverted the bands.", "The magnetic orders were compared without spin–orbit coupling, which is strong on Ir, and can change which is lowest.", "r²SCAN can choose the wrong magnetic order, or give one to a crystal that really has none."], "caution": "Some of these results are doubtful; see the notes after them.", "structure": {"cell": {"a": 6.186, "c": 6.977}, "sites": [["K", "2a", 0, 0, 0], ["K", "2c", 0, 0.5, 0.25], ["Na", "2b", 0, 0, 0.5], ["Ir", "2d", 0, 0.5, 0.75], ["O", "8g", 0.1638, 0.252, 0.7213]], "relaxed_in": "r²SCAN", "starting_structure": "a calculated one from the Alexandria database"}, "values": {"refractive_index_at_long_wavelengths": 2.05, "electronic_permittivity": 4.21, "refractive_index_at_589_nm": 1.89, "refractive_index_at_589_nm_by_polarisation": {"across c": 2.06, "along c": 1.49}, "birefringence_at_long_wavelengths": 0.544, "birefringence_at_589_nm": 0.56, "abbe_number": null, "onset_of_direct_absorption_at_1_per_μm_eV": 1.41, "onset_above_band_gap_eV": 0.0, "onset_of_direct_absorption_at_10_per_μm_eV": 3.52, "direct_absorption_at_589_nm_per_μm": 1.7, "efficiency_of_an_ideal_solar_cell_0.5_μm_thick_by_direct_absorption_percent": 22.2}, "ground_state": {"method": "r²SCAN", "program": "dft", "energy_above_hull_meV_per_atom": 85, "magnetic_order": "ferromagnetic"}, "notes_on_the_results": {"notes": ["Every transition is moved up by 1.21 eV, which makes the least direct gap 1.41 eV, as in HSE06. That is also its band gap.", "The transition across r²SCAN's least direct gap, at the zone-boundary point k = (0, 0, 1), is weak: its Kane energy 2|p|²/m is 0.04 eV, as a mean over polarisations (0.05 across c and 0.00 along c). That is summed over the 2 transitions within about 0.03 eV of the lowest. The first transition at that point whose mean Kane energy is 1 eV or more lies 1.94 eV higher.", "Some polarisation reaches 1 per μm at 1.41 eV, and at 1.62 eV all of them do, a spread of 0.20 eV. By axis, it is first reached at 1.41 eV across c and 1.62 eV along c.", "Up to 8 eV, the mean ε₂, smoothed by 0.1 eV, has peaks of 1.1 at 1.9 eV, 7.7 at 3.8 eV, 5.9 at 5.0 eV and 1.9 at 7.6 eV.", "Light of 589 nm lies above the direct gap, so the index there is the real part of a complex one, which we haven't tested and which can change fast with the wavelength. The mean index rises by 0.0404 from 656 to 486 nm, for an Abbe number of 22.1, which doesn't count, since the crystal absorbs at or near those wavelengths.", "Sunlight (AM1.5G) offers 32.3 mA/cm² above the band gap of 1.41 eV, of which a film 500 nm thick on a mirror, with no reflection at its front, absorbs 21.8. With only the radiative loss of a perfect absorber with that gap, a film's efficiency would be 22.2%. That is as uncertain as the absorption near the edge.", "The shift exceeds the gap that it corrects, so the strength of the absorption near the edge is uncertain. Where that absorption is strong, the index is uncertain too, even at long wavelengths. In a magnet one shift for all transitions is crude, and those within an ion's own shell, which colour many such crystals, are missing. If p, d or f levels of Ir form a band edge, spin–orbit coupling mixes them, which can brighten a weak or forbidden transition, though not one that parity forbids, and can shrink the spread between polarisations.", "HSE06 can hold up moments and open a false gap in a compound of a 4d or 5d metal that is really a metal, as many ruthenates and molybdates are.", "The remaining notes are on the crystal's structure and ground state.", "Without a U, the gap in r²SCAN of a compound with moments on an open d shell can be several times too narrow."]}, "run_times": {"this_property": ["HSE06 single point with band energies (8 atoms, 4×4×4 k-mesh, bands at 1 k-point, spin-polarised): 27 s on 16 vCPUs (Intel Xeon).", "r²SCAN single point with independent-particle optics (8 atoms, 432 k-points, 68 bands, k·p interpolation between the k-points, spin-polarised): 79 s on 4 vCPUs (Intel Xeon).", "r²SCAN single point with independent-particle optics (8 atoms, 432 k-points, 1 k-point for the optics, 16 empty bands, spin-polarised): 53 s on 4 vCPUs (Intel Xeon).", "Together these used 16 vCPU-minutes."]}}